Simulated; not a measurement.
{"formula": "OsOCl4", "space_group": "I4/m", "property": "relaxed structure and formation energy", "method": {"name": "r²SCAN+rVV10", "program": "dft", "known_error": "On crystals of molecules or chains in our tests, it missed measured formation enthalpies by 0.07 eV per atom and volumes by 3% on average. Its competing phases and elements may have used any of our builds. Put on one zero, their energies agreed within 0.13 meV per atom in nine of ten, but about one magnetic run in fifty ended in another state."}, "notes": ["A learned potential took the relaxation's first steps, and DFT finished it. No distortion of lower symmetry was looked for, except any that an order of spins or orbitals brings, so the crystal may be unstable against one.", "The values with spin–orbit coupling rest on a further run, with no atom moved and the spins started along c. All the others leave it out.", "The hull is built from a list of measured and predicted phases of these elements, in the same method. Most of those were relaxed by a learned potential and then loosely by DFT, which in a few left the potential's cell as it was.", "In our tests the cohesive energies of 22 transition metals missed by 0.4 eV per atom on average, and a compound carries its elements' errors in proportion.", "The states at the Fermi level are averaged over about 0.1 eV.", "The formation energy is relative to hcp Os, O₂ molecules and Cl₂ molecules.", "Without a U, r²SCAN+rVV10 can turn an insulating oxide or halide with moments into a metal.", "The magnetic orders were compared without spin–orbit coupling, which is strong on Os, and can change which is lowest.", "r²SCAN+rVV10 can give a metal moments that are too large, or that the real one lacks, and can choose the wrong order."], "structure": {"cell": {"a": 8.405, "c": 3.668}, "sites": [["Os", "2a", 0, 0, 0], ["O", "2b", 0, 0, 0.5], ["Cl", "8h", 0.0703, 0.2638, 0]], "relaxed_in": "r²SCAN+rVV10", "before_relaxation": {"source": "a guess, made by putting other elements into another crystal's structure, and relaxing or resizing it with learned potentials", "space_group": "I4/m", "cell": {"a": 8.694, "c": 3.642}, "sites": [["Os", "2a", 0, 0, 0], ["O", "2b", 0, 0, 0.5], ["Cl", "8h", 0.0722, 0.2555, 0]]}}, "values": {"formation_energy_eV_per_atom": -0.727, "energy_above_hull_meV_per_atom": 0, "cohesive_energy_eV_per_atom": 3.51, "band_gap_eV": 0.0, "states_at_fermi_level_per_eV_per_atom": 0.11, "unenhanced_sommerfeld_coefficient_mJ_per_K2_per_mol_of_atoms": 0.26, "density_g_per_cm3": 4.46, "volume_Å3_per_atom": 21.59, "magnetic_order": "antiferromagnetic", "kind_of_order_is_decided_in_this_method": true, "net_moment_μB_per_formula_unit": 0.0, "formation_energy_with_spin_orbit_eV_per_atom": -0.734, "band_gap_with_spin_orbit_eV": 0.0, "states_at_fermi_level_with_spin_orbit_per_eV_per_atom": 0.16, "dimensions_of_bonding": 1, "is_polar": false, "nearest_neighbours_Å": {"Os–O": 1.83, "Os–Cl": 2.29}, "neighbours": {"Os": "2 O at 1.83 Å (180° apart) and 4 Cl at 2.29 Å [OsO₂Cl₄ octahedron]", "O": "2 Os at 1.83 Å (180° apart)", "Cl": "1 Os at 2.29 Å"}, "shortest_distances_of_other_pairs_Å": {"Os–Os": 3.67}, "lowest_mixture_of_other_formulas": [{"formula": "OsCl5", "space_group": "P-1", "share_of_atoms": 0.75, "formation_energy_eV_per_atom": -0.674, "structure_is_from": "OQMD"}, {"formula": "OsO4", "space_group": "C2/c", "share_of_atoms": 0.208, "formation_energy_eV_per_atom": -1.022, "structure_is_from": "the Materials Project"}, {"formula": "Cl2", "space_group": "Cmce", "share_of_atoms": 0.042, "formation_energy_eV_per_atom": -0.207, "structure_is_from": "the Materials Project"}], "energy_above_that_mixture_meV_per_atom": 0}, "notes_on_the_results": {"notes": ["Through its 2 O and 4 Cl, Os shares corners with 2 Os (Os–O–Os 180°).", "The strongest bonds, judged by their lengths, form chains, and the shortest contact between those is Cl–Cl at 3.46 Å.", "Another structure of this formula, one from the Materials Project in space group P2_1/c, lies 22 meV per atom above the crystal.", "The relaxed crystal is itself among the listed phases, one built by analogy with a form of UOCl₄.", "Its electrons could fill whole bands, but these overlap the next by at least 1.09 eV."]}, "run_times": {"relaxation_and_ground_state": ["The learned potential PET-MAD, first guess at the structure, which DFT may not use (6 atoms): 11 s on 4 vCPUs (AMD EPYC).", "r²SCAN+rVV10 single point, 4 runs: from 6 s (6 atoms, 192 k-points, light settings) to 17 s (12 atoms, 96 k-points, spin-polarised, light settings) on 4 vCPUs (Intel Xeon), summing to 42 s.", "r²SCAN+rVV10 single point, 5 runs (spin-polarised, light settings): from 8 s (12 atoms, 96 k-points) to 24 s (24 atoms, 48 k-points) on 16 vCPUs (Intel Xeon), summing to 70 s.", "r²SCAN+rVV10 relaxation, 6 runs (spin-polarised): from 9 s (6 atoms, 320 k-points, 6 steps) to 2.9 min (24 atoms, 384 k-points, 2 steps) on 16 vCPUs (Intel Xeon), summing to 5.8 min.", "r²SCAN+rVV10 single point with band energies (12 atoms, 768 k-points, bands at 118 k-points, spin-polarised): 50 s on 16 vCPUs (Intel Xeon).", "r²SCAN+rVV10 single point with density of states (12 atoms, 108 k-points, 864-point k-mesh for the density of states, spin-polarised): 14 s on 16 vCPUs (Intel Xeon).", "r²SCAN+rVV10+SOC single point with density of states (12 atoms, 108 k-points, 864-point k-mesh for the density of states): 26 s on 16 vCPUs (AMD EPYC).", "Together these used 2.3 vCPU-hours."]}}